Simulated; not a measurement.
{"formula": "BaLa2CrO5", "space_group": "Immm", "property": "refractive index and optical absorption", "method": {"name": "r²SCAN+U by independent particles, moved to HSE06's gap, without excitons, local fields, phonons or spin–orbit coupling", "program": "dft", "known_error": "We have no test on magnets, and in our tests on 54 other crystals with direct gaps over 1.2 eV, it missed the refractive index measured below the gap by 3% on average."}, "notes": ["HSE06 can hold up moments and open a false gap in a compound that is really a metal, as many with one d electron or a mixed valence are.", "The onsets share the error of HSE06's gap. In our tests on 44 magnetic insulators of 3d metals, HSE06 missed the measured gap, mostly an edge of absorption, by 0.7 eV on average, and was usually too wide.", "The remaining notes are on the crystal's structure and ground state.", "In our tests on oxides, the gap in r²SCAN with a U missed measured ones by 0.5 eV on average, and was about as often too wide as too narrow.", "r²SCAN+U can choose the wrong magnetic order, or give one to a crystal that really has none."], "caution": "Some of these results are doubtful; see the notes after them.", "structure": {"cell": {"a": 3.87, "b": 6.067, "c": 12.182}, "sites": [["Ba", "2a", 0, 0, 0], ["La", "4j", 0.5, 0, 0.2956], ["Cr", "2c", 0.5, 0.5, 0], ["O", "2d", 0.5, 0, 0.5], ["O", "8l", 0, 0.2446, 0.3545]], "relaxed_in": "r²SCAN+U (U = 1 eV on Cr)", "starting_structure": "a guess, made by putting other elements into a structure that a learned potential had relaxed, and scaling its cell"}, "values": {"refractive_index_at_long_wavelengths": 2.12, "electronic_permittivity": 4.47, "refractive_index_at_589_nm": 2.12, "refractive_index_at_589_nm_by_polarisation": {"along a": 2.14, "along b": 2.07, "along c": 2.14}, "birefringence_at_long_wavelengths": 0.055, "birefringence_at_589_nm": 0.067, "abbe_number": null, "onset_of_direct_absorption_at_1_per_μm_eV": 1.45, "onset_above_band_gap_eV": 0.18, "onset_of_direct_absorption_at_10_per_μm_eV": 4.93, "direct_absorption_at_589_nm_per_μm": 1.9, "efficiency_of_an_ideal_solar_cell_0.5_μm_thick_by_direct_absorption_percent": 21.6}, "ground_state": {"method": "r²SCAN+U", "program": "dft", "energy_above_hull_meV_per_atom": 112, "magnetic_order": "antiferromagnetic"}, "notes_on_the_results": {"notes": ["Every transition is moved up by 1.06 eV, which makes the least direct gap 1.28 eV, as in HSE06. That is also its band gap, to within 0.02 eV.", "The transition across r²SCAN+U's least direct gap is forbidden or nearly so: its Kane energy 2|p|²/m is under 0.01 eV. No transition at that point up to 3.0 eV higher has a mean Kane energy of 1 eV.", "Some polarisation reaches 1 per μm at 1.36 eV, but from 2.44 to 2.79 eV none does, and only at 3.06 eV do they all. By axis, it is first reached at 3.06 eV along a, 1.46 eV along b and 1.36 eV along c. In between, the strongest absorption falls back to 0.54 per μm, at 2.55 eV.", "Up to 8 eV, the mean ε₂, smoothed, has peaks of 0.36 at 2.0 eV, 0.78 at 3.5 eV and 5.7 at 7.7 eV.", "Light of 589 nm lies above the direct gap, so the index there is the real part of a complex one, which we haven't tested and which can change fast with the wavelength. The mean index rises by 0.0105 from 656 to 486 nm, for an Abbe number of 106.4, which doesn't count, since the crystal absorbs at or near those wavelengths.", "Sunlight (AM1.5G) offers 36.6 mA/cm² above the band gap of 1.27 eV, of which a film 500 nm thick on a mirror, with no reflection at its front, absorbs 24.3. With only the radiative loss of a perfect absorber with that gap, a film's efficiency would be 21.6%. That is as uncertain as the absorption near the edge.", "The shift exceeds the gap that it corrects, so the strength of the absorption near the edge is uncertain. Where that absorption is strong, the index is uncertain too, even at long wavelengths. In a magnet one shift for all transitions is crude, and those within an ion's own shell, which colour many such crystals, are missing. r²SCAN+U misplaces the f levels of La, so the transitions from or to them are unreliable.", "A weaker band lies below the main absorption, and the onset at 1 per μm may be either's.", "The remaining notes are on the crystal's structure and ground state.", "The lowest calculated mixture of competing phases rests on the fitted energy of Cr, with which that metal's compounds are usually off by 0.1 eV for each of its atoms, and seldom by over 0.3. Alloys and other metal-rich compounds of Cr are left out in r²SCAN+U, and one of them might lower the mixture."]}, "run_times": {"this_property": ["HSE06 single point with band energies (18 atoms, 3×3×3 k-mesh, bands at 5 k-points, spin-polarised): 67 s on 16 vCPUs (Intel Xeon).", "r²SCAN+U single point with independent-particle optics, 2 runs (18 atoms, 135 k-points, spin-polarised): 30 s (1 k-point for the optics, 90 empty bands) and 25 min (127 empty bands) on 16 vCPUs (AMD EPYC).", "Together these used 7.0 vCPU-hours."]}}